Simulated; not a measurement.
{"formula": "CaLaCuSe2S", "space_group": "Cmcm", "property": "surface energy and band edges", "of": {"face": "(0 0 1)", "termination": "half a plane of CaCuS, with Se at 1.81 Å beneath it as cut"}, "method": {"name": "r²SCAN on a slab, with HSE06 for the band edges that are marked so", "program": "dft", "known_error": "In our tests on ten faces, ionisation energies were on average 0.4 eV off in HSE06 and 0.8 in r²SCAN, and up to 1.1 and 1.7 too low (MgO), and seven faces' affinities 0.3 and 0.4 eV off on average, and up to 0.9 and 1.2; the surface energy is untested."}, "notes": ["The band edges are the crystal's own, and leave out the face's states in the gap.", "The cut leaves half of one plane on each side, and a face that ends in a whole plane can have very different values.", "The cut breaks 7.6 Ca–Se (3.05 Å), 3.8 Cu–Se (2.45 Å) and 3.8 La–S (2.93 Å) bonds per nm², besides 7.6 La–Cu (3.42 Å) contacts, for the two new faces together.", "The slab is bare and stoichiometric. A learned potential (PET-OMat) chose its cut and starting positions, from which r²SCAN relaxed it, with its middle held. A reconstruction may have been missed.", "The remaining notes are on the crystal's structure and ground state.", "r²SCAN puts Cu's and Ag's filled d levels too high, so such a compound's gap is typically 0.6 to 1.1 eV too narrow, and can close."], "caution": "Some of these results are doubtful; see the notes after them.", "structure": {"cell": {"a": 4.055, "b": 12.943, "c": 10.976}, "sites": [["Ca", "4c", 0, 0.2576, 0.25], ["La", "4a", 0, 0, 0], ["Cu", "4c", 0, 0.5228, 0.25], ["Se", "8f", 0, 0.3496, 0.5848], ["S", "4c", 0, 0.9208, 0.25]], "relaxed_in": "r²SCAN", "starting_structure": "a calculated one from the Open Quantum Materials Database", "slab": {"atoms": 48, "thickness_A": 22.0, "surface_cell": {"a": 4.06, "b": 12.94, "gamma": 90.0}}}, "values": {"surface_energy_J_per_m2": 0.57, "ionisation_energy_eV": 5.37, "electron_affinity_eV": 3.95, "ionisation_energy_hse06_eV": 5.78, "electron_affinity_hse06_eV": 3.91, "gap_at_face_eV": 0.91, "filled_surface_states_above_valence_top_eV": 0.51, "tensile_surface_stress_averaged_over_directions_N_per_m": 0.0, "outer_atoms_move_out_from_slab_middle_A": {"Ca": -0.87, "S": -0.09, "Cu": -0.27}}, "ground_state": {"method": "r²SCAN", "program": "dft", "energy_above_hull_meV_per_atom": 74, "magnetic_order": "none"}, "notes_on_the_results": {"notes": ["The surface stress isn't converged with thickness: a thinner slab gives 0.4 N/m."]}, "run_times": {"this_property": ["The learned potential PET-OMat, first guess at the structure, which DFT may not use (12 atoms): 8 s on 4 vCPUs (Intel Xeon).", "The learned potential PET-OMat, screening and relaxations of candidate slabs, 3 runs (at most 128 atoms): from 46 s (1 face) to 7.5 min (14 faces) on 16 vCPUs (AMD EPYC), summing to 9.0 min.", "r²SCAN relaxation in a fixed cell, 6 runs (cell with vacuum): from 22 s (36 atoms, 8 k-points, 6 steps) to 59 s (48 atoms, 8 k-points, 8 steps) on 16 vCPUs (AMD EPYC), summing to 4.0 min.", "r²SCAN single point, 5 runs: from 17 s (48 atoms, 4 k-points, cell with vacuum) to 45 s (72 atoms, 6 k-points, cell with vacuum) on 16 vCPUs (AMD EPYC), summing to 2.5 min.", "r²SCAN single point, 8 runs: from 13 s (12 atoms, 54 k-points) to 48 s (24 atoms, 10 k-points, cell with vacuum) on 4 vCPUs (AMD EPYC), summing to 3.9 min.", "r²SCAN single point with band energies, 3 runs (cell with vacuum): from 34 s (36 atoms, 10 k-points, bands at 21 k-points) to 1.9 min (72 atoms, 6 k-points, bands at 14 k-points) on 16 vCPUs (AMD EPYC), summing to 4.0 min.", "r²SCAN single point with band energies, 2 runs (12 atoms, bands at 1 k-point): 10 s (24 k-points) and 12 s (81 k-points) on 4 vCPUs (AMD EPYC).", "HSE06 single point with band energies (12 atoms, 81 k-points, bands at 1 k-point): 27 s on 16 vCPUs (AMD EPYC).", "HSE06 single point, 3 runs (cell with vacuum): from 46 s (24 atoms, 6 k-points) to 2.5 min (48 atoms, 4 k-points) on 16 vCPUs (AMD EPYC), summing to 4.6 min.", "Together these used 6.9 vCPU-hours.", "These runs were for 3 cuts of its faces together."]}}